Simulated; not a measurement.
{"material": "amorphous SiO₂/largely crystalline HfO₂ with an oxide layer of 50% Dy and 50% Nd", "family": "dipole layers between amorphous silica and largely crystalline hafnia", "design": {"dopant": "Dy", "codopant": "Nd", "share": 50}, "added_cations_1e14_per_cm2": {"Dy": 3.63, "Nd": 3.63}, "method": "Learned potentials made this structure. NEP89 quenched the two films, and PET-MAD relaxed them, and then, with every mass set to 25 u, melted the middle of the stack at 5000 K, held it at 3200 K for 4.5 ps, cooled it to 1400 K in 9 ps and then to 100 K, and relaxed it. r²SCAN in our DFT code at 500 eV (PAW, Γ point, dipole correction) then relaxed it for up to 12 steps, towards 0.12 eV/Å. Atoms tagged 0 stayed where the potentials put them, and those tagged 2 moved as one body. The undoped stacks' and crystalline oxides' values were calculated beforehand in our DFT code, with the same PAW files. A threshold shift is the vacuum step of a blank, which is the same stack with a layer of HfO₂, less this stack's. The learned potential is poor for open 4f shells, so it melted Y in place of Dy, and only the DFT relaxation tells the two apart. There Dy is trivalent, with its 4f electrons held in the core, so their levels are left out of the gap. The learned potential is poor for open 4f shells, so it melted La in place of Nd, and only the DFT relaxation tells the two apart. There Nd is trivalent, with its 4f electrons held in the core, so their levels are left out of the gap.", "check_against_measurements": "This method missed its check: for six elements, differences between mean shifts were 0.32 V off, where 0.25 was allowed and predicting no change gives 0.44. That supports a large change's direction, and not its size. The other quantities are unchecked. Measured with Dy alone, in other stacks: about −0.25 V from a 1 nm cap, of which an unknown share reached the interface (Van Elshocht et al., Journal of Vacuum Science and Technology B 27, 209, 2009). No measured shift was compared for Nd.", "limits": "There is no silicon channel, gate metal or fixed charge, and the layer was put at the interface by hand. The potentials have no explicit long-range electrostatics. PET-MAD's energies favour large dipoles more than r²SCAN's do, so it probably exaggerates differences between layers. The slab's free faces can set its gap. The melt's height is fixed by an assumed volume for each oxide, which the added thickness mostly repeats.", "note": "This is one small glass. Its step scatters from glass to glass by 0.6 to 1.2 V, depending on the layer, so only the mean of many is a prediction. A state's shares are as our DFT code divides it among the atoms, and another division would give other shares.", "caution": "Some of these results are doubtful; see the notes after them.", "zero_of_the_shifts": "The blank only adds HfO₂ to HfO₂, which should shift nothing, yet its vacuum step lies 0.26 ± 0.05 V from that of the stack with no layer, for an unknown cause. So the zero of these shifts is unsure by about that much, and those from the blank were mostly more negative than the measured ones.", "threshold_shift_of_all_cells_V": {"mean": -0.592, "standard_error": 0.069, "cells": 128, "mean_from_the_stack_with_no_layer": -0.327}, "r2SCAN": {"vacuum_step_hafnia_less_silica_eV": -1.508, "slab_gap_eV": 4.022, "highest_filled_state_shares": {"Si": 0.02, "O": 0.95, "Hf": 0.0, "Dy": 0.01, "Nd": 0.01}, "lowest_empty_state_shares": {"Si": 0.0, "O": 0.41, "Hf": 0.58, "Dy": 0.0, "Nd": 0.0}, "threshold_shift_V": -0.467, "largest_force_left_eV_per_angstrom": 0.11, "dopants": {"Dy": {"effective_coordination_number": 5.19, "oxygen_bond_angstrom": 2.225, "share_of_its_oxygens_on_Si": 0.52, "share_of_its_oxygens_on_Hf": 0.48}, "Nd": {"effective_coordination_number": 5.27, "oxygen_bond_angstrom": 2.404, "share_of_its_oxygens_on_Si": 0.67, "share_of_its_oxygens_on_Hf": 0.39}}, "Si_O_Si_bridges": 40, "oxygens_on_one_Si": 16, "O_O_bonds": 0}, "structure_from_the_learned_potentials": {"cell_angstrom": [10.5, 10.5, 30.0], "elements": "Si Si O O O Si O Si Si O O Si O O Si O O O O O O Si O O Si Si Si Si O O O Si O O O O Si O Si O O O O O Si O O O Si O O Si O Si O O Si O O O Si O Si O O O O O Si O Si O O O O Hf O Hf O Hf O O Hf O Hf Hf O O Hf O O O Hf O Hf O Hf O O O Hf O Hf O Hf Hf O Hf O O O O O O O O O O O O Hf O O O O Hf Hf O O Hf O O O Hf Hf Hf O Hf O O Hf O O O O O Dy O Dy O O O O O Nd O O Nd O O Nd Dy Nd Dy", "tags": "01101100010001111011011010111101100111011111110010010011101000001100010021211111222212222112121221111122111221211121212122121212122221222111221111111111111111111111", "positions_angstrom": [[5.265, 9.789, 6.544], [7.597, 5.707, 9.571], [8.966, 8.695, 17.075], [4.364, 3.748, 6.949], [8.571, 4.963, 10.709], [10.244, 6.29, 12.765], [2.082, 4.79, 7.599], [4.171, 7.804, 8.557], [0.012, 1.104, 7.271], [4.849, 8.968, 12.637], [4.382, 6.175, 8.277], [0.307, 8.926, 6.279], [2.952, 1.602, 7.754], [7.344, 9.164, 11.824], [8.152, 7.919, 11.239], [0.654, 2.501, 13.919], [7.567, 2.722, 14.455], [5.263, 8.869, 7.921], [10.188, 3.071, 11.461], [0.275, 9.524, 18.882], [6.665, 4.502, 9.07], [3.801, 8.1, 11.67], [1.781, 2.936, 9.486], [0.81, 10.486, 6.383], [1.284, 7.35, 15.131], [8.231, 9.89, 6.516], [4.378, 5.066, 12.25], [7.203, 4.292, 17.076], [0.802, 0.678, 11.899], [3.615, 9.77, 18.957], [0.596, 0.721, 8.769], [6.393, 9.335, 13.11], [5.832, 5.292, 12.909], [3.448, 6.298, 5.908], [4.139, 8.991, 5.618], [9.042, 1.244, 12.871], [7.988, 1.21, 14.081], [6.671, 2.888, 11.205], [2.056, 1.378, 9.087], [3.676, 6.569, 12.114], [9.241, 8.3, 10.102], [3.464, 4.143, 13.206], [7.046, 6.899, 10.566], [5.502, 8.931, 16.988], [10.131, 4.467, 10.665], [4.557, 4.367, 10.74], [1.498, 8.148, 5.488], [10.365, 4.466, 9.076], [10.494, 1.896, 12.566], [6.758, 9.815, 5.858], [2.825, 8.132, 7.699], [5.759, 3.474, 10.042], [8.307, 6.558, 8.369], [2.994, 7.885, 6.091], [4.189, 8.133, 10.111], [2.436, 8.976, 11.843], [2.323, 0.118, 11.836], [8.932, 0.849, 6.908], [2.868, 7.112, 15.542], [9.318, 9.075, 5.59], [3.603, 5.219, 7.169], [0.397, 2.699, 7.16], [4.455, 2.186, 7.555], [5.073, 0.924, 6.718], [2.798, 0.617, 10.323], [0.44, 5.64, 11.435], [5.297, 2.321, 8.954], [10.45, 8.149, 7.698], [1.056, 3.74, 8.269], [7.223, 4.674, 18.734], [9.045, 8.014, 8.527], [8.076, 9.159, 7.949], [2.009, 5.672, 24.452], [7.165, 9.951, 18.867], [9.004, 5.672, 24.449], [8.809, 8.597, 19.072], [10.319, 1.592, 18.433], [3.748, 5.892, 20.425], [3.799, 4.666, 18.774], [7.146, 0.742, 20.453], [8.997, 2.863, 24.508], [2.003, 0.422, 24.458], [0.255, 1.714, 24.086], [0.259, 0.46, 22.502], [5.312, 3.298, 19.136], [9.011, 9.551, 22.989], [9.009, 0.424, 24.46], [0.254, 3.187, 22.7], [3.756, 6.962, 24.084], [9.492, 5.082, 13.556], [5.481, 9.817, 20.794], [5.506, 8.112, 24.511], [7.26, 5.996, 20.336], [5.502, 0.422, 24.445], [2.032, 8.426, 19.391], [7.264, 0.455, 22.502], [2.007, 4.3, 22.981], [8.992, 4.526, 20.755], [2.068, 4.608, 20.885], [1.775, 1.059, 16.702], [9.043, 3.159, 19.15], [5.362, 1.854, 20.642], [9.002, 4.298, 22.982], [7.242, 5.708, 22.502], [0.424, 5.669, 20.303], [3.654, 0.729, 20.355], [3.838, 1.985, 18.598], [5.499, 4.302, 22.985], [2.009, 2.864, 24.509], [9.119, 6.981, 20.245], [2.006, 8.114, 24.51], [4.582, 0.91, 15.671], [1.932, 9.842, 20.899], [9.014, 1.789, 20.646], [7.261, 8.433, 22.699], [2.078, 7.131, 20.867], [5.501, 5.67, 24.463], [8.942, 9.776, 20.796], [3.744, 0.453, 22.497], [0.978, 6.803, 18.644], [5.507, 9.544, 22.981], [5.499, 2.862, 24.509], [3.66, 7.274, 18.723], [3.757, 8.429, 22.691], [1.131, 8.942, 15.457], [3.751, 1.713, 24.078], [1.822, 2.434, 18.106], [3.753, 3.176, 22.684], [5.533, 4.561, 20.791], [7.255, 6.962, 24.086], [0.259, 8.433, 22.689], [0.261, 5.71, 22.497], [7.249, 3.182, 22.69], [0.173, 0.569, 20.348], [0.259, 6.966, 24.08], [2.008, 9.55, 22.983], [3.76, 5.706, 22.5], [5.377, 8.588, 19.056], [1.843, 1.732, 20.123], [5.503, 7.08, 20.529], [7.252, 1.716, 24.08], [9.011, 8.112, 24.512], [8.558, 3.362, 17.076], [5.84, 3.414, 17.026], [7.424, 5.521, 16.107], [0.519, 6.209, 16.0], [7.499, 4.104, 12.736], [3.056, 0.595, 13.199], [10.419, 10.362, 16.614], [7.134, 2.095, 18.903], [8.585, 0.558, 15.463], [9.019, 7.302, 12.446], [6.643, 0.374, 13.625], [7.132, 7.372, 18.661], [10.174, 4.09, 15.503], [0.34, 4.136, 18.828], [1.972, 3.764, 16.537], [3.715, 9.453, 15.174], [6.608, 8.425, 14.397], [0.892, 7.054, 13.586], [3.1, 2.499, 14.622], [7.219, 7.672, 16.277], [6.475, 0.927, 16.783], [2.446, 5.794, 17.288]]}, "structure_after_r2SCAN": {"cell_angstrom": [10.5, 10.5, 30.0], "elements": "Si Si O O O Si O Si Si O O Si O O Si O O O O O O Si O O Si Si Si Si O O O Si O O O O Si O Si O O O O O Si O O O Si O O Si O Si O O Si O O O Si O Si O O O O O Si O Si O O O O Hf O Hf O Hf O O Hf O Hf Hf O O Hf O O O Hf O Hf O Hf O O O Hf O Hf O Hf Hf O Hf O O O O O O O O O O O O Hf O O O O Hf Hf O O Hf O O O Hf Hf Hf O Hf O O Hf O O O O O Dy O Dy O O O O O Nd O O Nd O O Nd Dy Nd Dy", "tags": "01101100010001111011011010111101100111011111110010010011101000001100010021211111222212222112121221111122111221211121212122121212122221222111221111111111111111111111", "positions_angstrom": [[5.265, 9.789, 6.544], [7.57, 5.716, 9.546], [8.558, 8.438, 16.827], [4.364, 3.748, 6.949], [8.522, 4.976, 10.692], [10.106, 6.266, 12.698], [2.082, 4.79, 7.599], [4.171, 7.804, 8.557], [0.012, 1.104, 7.271], [4.685, 8.881, 12.633], [4.382, 6.175, 8.277], [0.307, 8.926, 6.279], [2.952, 1.602, 7.754], [7.178, 9.161, 11.748], [8.031, 7.93, 11.196], [0.473, 2.367, 13.813], [7.69, 2.757, 14.224], [5.263, 8.869, 7.921], [10.04, 2.99, 11.39], [-0.102, 9.171, 18.642], [6.665, 4.502, 9.07], [3.664, 8.011, 11.624], [1.782, 2.932, 9.489], [0.81, 10.486, 6.383], [1.106, 7.192, 15.018], [8.231, 9.89, 6.516], [4.209, 4.992, 12.228], [6.89, 3.958, 16.806], [0.696, 0.611, 11.742], [3.235, 9.457, 18.726], [0.596, 0.721, 8.769], [6.222, 9.38, 13.025], [5.608, 5.335, 12.952], [3.448, 6.298, 5.908], [4.139, 8.991, 5.618], [8.941, 0.996, 12.756], [7.85, 1.183, 13.92], [6.624, 2.937, 11.226], [2.056, 1.378, 9.087], [3.471, 6.484, 12.045], [9.178, 8.301, 10.112], [3.325, 3.988, 13.126], [6.956, 6.888, 10.516], [5.128, 8.637, 16.761], [10.059, 4.416, 10.647], [4.496, 4.357, 10.701], [1.498, 8.148, 5.488], [10.365, 4.466, 9.076], [10.333, 1.77, 12.445], [6.758, 9.815, 5.858], [2.825, 8.132, 7.699], [5.731, 3.487, 10.033], [8.307, 6.558, 8.369], [2.994, 7.885, 6.091], [4.17, 8.112, 10.11], [2.298, 8.892, 11.738], [2.202, 0.032, 11.748], [8.932, 0.849, 6.908], [2.689, 6.922, 15.372], [9.318, 9.075, 5.59], [3.603, 5.219, 7.169], [0.397, 2.699, 7.16], [4.455, 2.186, 7.555], [5.073, 0.924, 6.718], [2.793, 0.588, 10.309], [0.364, 5.588, 11.422], [5.297, 2.321, 8.954], [10.45, 8.149, 7.698], [1.056, 3.74, 8.269], [6.831, 4.346, 18.469], [9.045, 8.014, 8.527], [8.076, 9.159, 7.949], [1.624, 5.327, 24.206], [6.782, 9.62, 18.627], [8.619, 5.327, 24.203], [8.429, 8.262, 18.822], [9.934, 1.238, 18.24], [3.391, 5.554, 20.184], [3.501, 4.37, 18.514], [6.772, 0.406, 20.212], [8.612, 2.517, 24.262], [1.618, 0.076, 24.212], [-0.13, 1.368, 23.84], [-0.126, 0.115, 22.257], [4.964, 2.959, 18.86], [8.626, 9.206, 22.743], [8.624, 0.078, 24.214], [-0.131, 2.841, 22.454], [3.371, 6.616, 23.838], [9.385, 5.06, 13.501], [5.106, 9.476, 20.56], [5.121, 7.766, 24.266], [6.885, 5.645, 20.08], [5.117, 0.076, 24.199], [1.659, 8.091, 19.161], [6.879, 0.109, 22.256], [1.622, 3.954, 22.735], [8.588, 4.184, 20.514], [1.712, 4.261, 20.626], [1.38, 0.895, 16.467], [8.664, 2.812, 18.933], [5.005, 1.515, 20.374], [8.616, 3.952, 22.737], [6.857, 5.363, 22.256], [0.066, 5.33, 20.052], [3.267, 0.415, 20.113], [3.425, 1.707, 18.406], [5.114, 3.956, 22.739], [1.624, 2.518, 24.263], [8.763, 6.624, 19.955], [1.621, 7.769, 24.264], [4.274, 0.705, 15.556], [1.547, 9.5, 20.659], [8.628, 1.444, 20.44], [6.876, 8.087, 22.454], [1.703, 6.796, 20.64], [5.116, 5.324, 24.217], [8.554, 9.419, 20.55], [3.359, 0.107, 22.251], [0.665, 6.426, 18.411], [5.122, 9.198, 22.735], [5.114, 2.517, 24.263], [3.31, 6.964, 18.518], [3.372, 8.083, 22.446], [0.973, 8.75, 15.483], [3.366, 1.367, 23.832], [1.438, 2.184, 17.93], [3.368, 2.831, 22.438], [5.172, 4.208, 20.543], [6.87, 6.616, 23.84], [-0.126, 8.087, 22.444], [-0.124, 5.364, 22.251], [6.864, 2.837, 22.444], [-0.211, 0.223, 20.118], [-0.126, 6.62, 23.834], [1.623, 9.204, 22.737], [3.375, 5.36, 22.254], [5.0, 8.26, 18.834], [1.444, 1.393, 19.919], [5.142, 6.744, 20.3], [6.867, 1.37, 23.834], [8.626, 7.766, 24.266], [8.298, 3.124, 16.871], [5.56, 3.029, 16.735], [7.084, 5.205, 15.845], [0.33, 5.994, 15.777], [7.36, 4.271, 12.702], [2.863, 0.455, 13.158], [10.075, 10.132, 16.457], [6.794, 1.739, 18.633], [8.299, 0.487, 15.34], [8.836, 7.245, 12.411], [6.432, 0.456, 13.466], [6.752, 7.044, 18.418], [9.918, 3.868, 15.337], [-0.031, 3.774, 18.619], [1.662, 3.526, 16.35], [3.406, 9.277, 14.999], [6.521, 8.55, 14.342], [0.721, 7.124, 13.458], [2.839, 2.32, 14.548], [6.84, 7.357, 16.053], [6.204, 0.483, 16.567], [2.209, 5.535, 17.039]]}, "notes_on_the_results": {"known_limit": "Where our DFT code holds a lanthanide's 4f shell in the core, it uses pslibrary's PAW files with an added f projector. That projector was set by agreement with VASP, so a repeat in VASP isn't wholly independent. "}, "run_times": ["melt and quench of 2 cells with the learned potential PET-MAD, 64 runs (164 atoms): 3,372 to 6,911 s each on 4 vCPUs (AMD EPYC).", "r²SCAN relaxation in our DFT code, 128 runs (164 atoms): 130 to 1,704 s each on 16 vCPUs (AMD EPYC, Intel Xeon).", "HSE06 single point in our DFT code, 4 runs (164 atoms): 450 to 790 s each on 16 vCPUs (AMD EPYC)."]}